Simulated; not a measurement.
{"material": "Pm-3m ScPd₃(111) on Fm-3m Rh(111)", "family": "joints between two conductors", "design": {"substrate": "Rh", "film": "ScPd3", "fit": 1}, "method": "One abrupt interface between two stoichiometric slabs in vacuum, at 0 K, with the film strained to the substrate. Indices are on the axes of each space group's standard setting. Each crystal was relaxed beforehand in r²SCAN+rVV10 in VASP. The learned potential PET-MAD ranked its faces and endings, and with D3 chose the arrangement, and but for magnetic metals and some other magnets set the film's thinning and inner displacements and each slab's far face, which DFT holds as they are. r²SCAN+rVV10 in our DFT code (PAW, 480 eV, dipole correction) relaxed up to 6 Å on each side of the interface, and the same atoms of each slab alone, for up to three pairs of endings. The values are those of the pair with the highest work of separation less the cost of its two cuts, which is the potential's less what the bare slabs gain in DFT.", "check_against_measurements": {"summary": "The works were compared with published values for 30 pairs. The 6 pairs of solid elements, whose values rest on estimated surface energies, were 0.27 J/m² off (root mean square), but the 24 of a metal on a carbide, nitride or boride, mostly measured as liquid drops and then raised by 28% (the median by which the solid metals' calculated surface energies exceed their liquids' measured surface tensions), were 1.3 J/m² too high on average, and their differences hardly beat predicting none (1.15 against 1.26 J/m²). The work functions of 41 faces, nearly all of elements, were 0.31 eV off, and 0.11 eV too low on average. Works between other compounds, and the distance, are unchecked. About a fifth of the library was added after this comparison: most of its magnets, ordered alloys and semimetals, every crystal of over 24 atoms, and those with Pr, Nd or a noble gas.", "properties": {"work of separation": {"bar": "missed, with an error in a change of 1.18 J/m², against a bar of 0.45 and 1.44 for predicting no change", "least_change_taken_as_resolved": "1.45 J/m²"}, "contact potential": {"bar": "missed, with an error in a change of 0.41 eV, against a bar of 0.30 and 0.82 for predicting no change", "least_change_taken_as_resolved": "0.45 eV"}}}, "warnings": ["Nothing tests how far the two crystals would react in time, or whether this interface could be grown. Other faces, endings or oxygen contents can give very different values."], "substrate": {"formula": "Rh", "space_group": "Fm-3m", "lattice_lengths_A": [3.795, 3.795, 3.795], "face": "(111)", "cells_in_the_ending": 1, "outer_planes_before_relaxing": "Rh, Rh at 2.2 Å", "bare_work_function_eV": 5.22}, "film": {"formula": "ScPd3", "space_group": "Pm-3m", "lattice_lengths_A": [3.966, 3.966, 3.966], "face": "(111)", "cells_in_the_ending": 1, "outer_planes_before_relaxing": "ScPd₃, ScPd₃ at 2.3 Å", "on_the_relaxed_bare_face": "each element's outermost atom lies at a depth of 0.0 Å for Pd and 0.1 Å for Sc", "note": "The lattice lengths are the unstrained crystal's, and the bare levels the strained film's.", "bare_work_function_eV": 4.62}, "fit": "1 cell of ScPd₃(111) on 4 of Rh(111), with [1-10] along [10-1], in 24.9 Å² and 48 atoms; the film is strained by −4.3% and −4.3% in the plane and +3.3% along its normal", "values": {"work_of_separation_J_per_m2": 4.31, "shortest_distance_across_A": 2.75, "contact_potential_eV": -0.61}, "standard_errors": {}, "definitions": {"work_of_separation_J_per_m2": "The energy to part the interface into two relaxed slabs, with the film still strained.", "shortest_distance_across_A": "The shortest distance between an atom of the substrate and one of the film.", "contact_potential_eV": "The film's work function less the substrate's, on the bare faces that join."}, "search": ["the learned potential PET-MAD, with D3's dispersion, relaxed 32 placings, and has a work of separation of 4.57 J/m² for this one", "ScPd₃ ends, before relaxing and in one cell of its face, in ScPd₃, ScPd₃ at 2.3 Å"], "other_endings": [], "bonding": "shortest distance across 2.75 Å (Pd–Rh, the film's atom first); contacts within 1.17 times their covalent radii and 0.7 Å of both atoms' shortest: Pd–Rh 36.1 per nm² at 2.75–2.76 Å, Sc–Rh 12.0 per nm² at 2.82 Å", "structure": {"cell_A": [[5.366, 0.0, 0.0], [-2.683, 4.647, 0.0], [0.0, 0.0, 38.4]], "symbols": "Rh Rh Rh Rh Rh Rh Rh Rh Rh Rh Rh Rh Rh Rh Rh Rh Rh Rh Rh Rh Rh Rh Rh Rh Sc Pd Pd Pd Sc Pd Pd Pd Sc Pd Pd Pd Sc Pd Pd Pd Sc Pd Pd Pd Sc Pd Pd Pd", "substrate_atoms": 24, "positions_from_the_learned_potential_A": [[1.34, 0.77, 6.76], [0.0, 1.55, 8.9], [0.01, 0.0, 11.06], [1.35, 0.78, 13.25], [0.01, 1.56, 15.45], [0.01, 0.01, 17.59], [0.0, 3.1, 6.76], [-1.34, 3.87, 8.9], [-1.34, 2.33, 11.06], [0.0, 3.1, 13.27], [-1.33, 3.88, 15.45], [4.02, 2.32, 17.6], [4.03, 0.77, 6.76], [2.68, 1.55, 8.9], [2.69, 0.0, 11.06], [4.03, 0.78, 13.25], [2.69, 1.55, 15.38], [2.69, 0.02, 17.6], [2.69, 3.1, 6.76], [1.34, 3.87, 8.9], [1.35, 2.33, 11.06], [2.69, 3.1, 13.25], [1.35, 3.88, 15.45], [1.36, 2.32, 17.6], [0.01, 0.01, 31.64], [4.02, 2.32, 31.61], [1.36, 2.33, 31.61], [2.69, 0.02, 31.61], [2.69, 1.56, 29.3], [1.35, 3.88, 29.29], [-1.34, 3.88, 29.29], [0.01, 1.56, 29.29], [0.01, 3.11, 26.95], [1.35, 0.78, 26.95], [4.03, 0.78, 26.95], [2.69, 3.11, 26.95], [0.01, 0.01, 24.58], [-1.33, 2.33, 24.58], [1.35, 2.33, 24.58], [2.69, 0.01, 24.58], [2.69, 1.56, 22.22], [1.35, 3.88, 22.25], [-1.34, 3.88, 22.25], [0.01, 1.56, 22.25], [0.01, 3.11, 19.94], [1.34, 0.78, 19.89], [4.04, 0.78, 19.89], [2.69, 3.11, 19.89]], "relaxed_positions_A": [[1.34, 0.77, 6.76], [0.0, 1.55, 8.9], [0.01, 0.0, 11.06], [1.35, 0.78, 13.25], [0.01, 1.55, 15.45], [0.0, 0.01, 17.59], [0.0, 3.1, 6.76], [-1.34, 3.87, 8.9], [-1.34, 2.33, 11.06], [0.01, 3.1, 13.26], [-1.33, 3.87, 15.45], [4.02, 2.33, 17.61], [4.03, 0.77, 6.76], [2.68, 1.55, 8.9], [2.69, 0.0, 11.06], [4.03, 0.78, 13.25], [2.7, 1.55, 15.39], [2.68, 0.01, 17.61], [2.69, 3.1, 6.76], [1.34, 3.87, 8.9], [1.35, 2.33, 11.06], [2.69, 3.1, 13.25], [1.35, 3.87, 15.45], [1.35, 2.33, 17.61], [0.01, 0.01, 31.66], [4.03, 2.32, 31.63], [1.36, 2.33, 31.63], [2.69, 0.02, 31.63], [2.69, 1.56, 29.32], [1.35, 3.88, 29.32], [-1.33, 3.88, 29.31], [0.01, 1.56, 29.31], [0.01, 3.1, 26.97], [1.35, 0.78, 26.97], [4.04, 0.78, 26.97], [2.69, 3.1, 26.97], [0.01, 0.01, 24.6], [-1.33, 2.33, 24.6], [1.35, 2.33, 24.6], [2.69, 0.01, 24.6], [2.69, 1.56, 22.26], [1.35, 3.88, 22.25], [-1.33, 3.88, 22.25], [0.01, 1.55, 22.25], [0.01, 3.11, 19.95], [1.34, 0.78, 19.88], [4.04, 0.78, 19.88], [2.69, 3.11, 19.88]], "largest_force_eV_per_A": 0.027}, "run_times": ["structure search with the learned potential PET-MAD and D3 (48 atoms): 59 s on 16 vCPUs (Intel Xeon).", "r²SCAN+rVV10 relaxation of a slab in our DFT code, 3 runs (24 to 48 atoms): 39 to 108 s each on 16 vCPUs (Intel Xeon).", "r²SCAN+rVV10 single point of a slab in our DFT code, 3 runs (24 to 48 atoms): 51 to 184 s each on 16 vCPUs (Intel Xeon)."]}